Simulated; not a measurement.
{"material": "amorphous P₀.₈Hf₀.₂O₂.₄ on GaN", "family": "amorphous insulators on GaN and silicon carbide", "design": {"channel": "GaN", "host": "P", "guest": "Hf", "share": 0.2, "nitrogen": 0}, "what": "one periodic stack of amorphous P₀.₈Hf₀.₂O₂.₄ and GaN(0001), with two interfaces", "formula": "Ga120Hf7H18N120O93P28", "method": "Quenched from the melt with the learned potential PET-MAD, and partly relaxed in r²SCAN with the channel's inner planes held. The barriers use this stack's line-up, HSE06 edges for the channel, and dielectric-dependent PBE0 edges for the vibrating glass. The channel is two mirrored halves, whose backs are capped with hydrogen and face each other across a gap.", "check_against_measurements": {"summary": "Barriers for holes were compared with 18 photoemission values from three groups, mostly of simple oxides on GaN. A change of insulator within one group's values was 0.63 eV off, against 1.03 eV for predicting no change, but among the metal oxides alone it was hardly better than predicting no change. Barriers for electrons failed the same check (1.6 eV off, no better than no change), and oxynitrides, the interface's own dipole and the other properties are unchecked.", "properties": {"barrier for holes": {"bar": "missed, with an error in a change of 0.63 eV, where 0.5 was allowed and predicting no change gives 1.03", "least_change_taken_as_resolved": "0.65 eV"}}, "failed": {"barrier for electrons": "an error in a change of 1.63 eV, against a bar of 0.50 and 1.60 for predicting no change"}}, "known_limit": "Against 12 measured cases on GaN and SiC, ten of this method's conduction edges were within about 0.8 eV, as often high as low. MgO's was about 3 eV too low, and that of an oxide of Al and Ti 1.5 eV too high. So a change in the barrier for electrons between insulators was no better than predicting none.", "caveats": ["By our own rule, a cell is partly crystallised if its cations' strongest Bragg peak is over half a perfect crystal's. Glassy ones have 0.15 to 0.4 of it, and some lie between.", "The hybrid's gaps of these glasses can miss those of real films by about 2 eV either way. Silica's is 9.9 eV against a measured 8.9 (Afanas'ev and Stesmans, 2000), and MgO's barriers on GaN are 2.3 eV for holes and 0.1 for electrons, against a measured 1.2 and 2.8 (Supardan and colleagues, 2019)."], "quench_ps": 13.8, "partly_crystallised": false, "strongest_bragg_peak_of_the_cations": 0.255, "barriers_ev": {"electrons": 4.354, "holes": 1.586}, "r2scan_gap_at_one_k_point_ev": 0.801, "largest_force_left_ev_angstrom": 0.145, "structure_from_learned_potential": {"lattice_angstrom": [[9.567, 5.524, 0.0], [-9.567, 5.524, 0.0], [0.0, 0.0, 49.189]], "sites_fractional": [["Ga", 0.0009, 0.4981, 0.568], ["Ga", 0.1679, 0.8313, 0.5679], ["Ga", 0.0047, 0.9963, 0.5723], ["Ga", 0.1667, 0.3312, 0.5682], ["Ga", 0.3335, 0.6644, 0.5691], ["Ga", 0.333, 0.1615, 0.571], ["Ga", 0.5013, 0.5015, 0.5701], ["Ga", 0.6673, 0.8326, 0.5688], ["Ga", 0.5021, 0.0013, 0.5689], ["Ga", 0.6666, 0.3279, 0.5704], ["Ga", 0.8301, 0.6666, 0.5706], ["Ga", 0.8321, 0.1656, 0.5692], ["N", 0.1679, 0.6656, 0.5561], ["N", 0.3356, 0.9993, 0.5562], ["N", 0.1672, 0.1642, 0.5578], ["N", 0.3352, 0.4983, 0.5566], ["N", 0.4994, 0.8317, 0.5575], ["N", 0.4993, 0.3317, 0.5591], ["N", 0.666, 0.6653, 0.5559], ["N", 0.8386, 0.9993, 0.5586], ["N", 0.6676, 0.1657, 0.5552], ["N", 0.8324, 0.4996, 0.5586], ["N", 0.9974, 0.8292, 0.5572], ["N", 0.9988, 0.3297, 0.5561], ["Ga", 0.1672, 0.6669, 0.5169], ["Ga", 0.3342, 0.0005, 0.5171], ["Ga", 0.1666, 0.1657, 0.5179], ["Ga", 0.3341, 0.5, 0.5172], ["Ga", 0.4998, 0.8333, 0.5174], ["Ga", 0.4996, 0.3329, 0.5183], ["Ga", 0.6666, 0.6662, 0.517], ["Ga", 0.8349, 0.0002, 0.5181], ["Ga", 0.6668, 0.1667, 0.5167], ["Ga", 0.8327, 0.5001, 0.5179], ["Ga", 0.999, 0.8329, 0.5176], ["Ga", 0.9995, 0.3324, 0.5169], ["N", 0.0, 0.5, 0.5046], ["N", 0.1667, 0.8333, 0.5046], ["N", 0.0, 0.0, 0.5046], ["N", 0.1667, 0.3333, 0.5046], ["N", 0.3333, 0.6667, 0.5046], ["N", 0.3333, 0.1667, 0.5046], ["N", 0.5, 0.5, 0.5046], ["N", 0.6667, 0.8333, 0.5046], ["N", 0.5, 0.0, 0.5046], ["N", 0.6667, 0.3333, 0.5046], ["N", 0.8333, 0.6667, 0.5046], ["N", 0.8333, 0.1667, 0.5046], ["Ga", 0.0, 0.5, 0.4648], ["Ga", 0.1667, 0.8333, 0.4648], ["Ga", 0.0, 0.0, 0.4648], ["Ga", 0.1667, 0.3333, 0.4648], ["Ga", 0.3333, 0.6667, 0.4648], ["Ga", 0.3333, 0.1667, 0.4648], ["Ga", 0.5, 0.5, 0.4648], ["Ga", 0.6667, 0.8333, 0.4648], ["Ga", 0.5, 0.0, 0.4648], ["Ga", 0.6667, 0.3333, 0.4648], ["Ga", 0.8333, 0.6667, 0.4648], ["Ga", 0.8333, 0.1667, 0.4648], ["N", 0.1667, 0.6667, 0.4518], ["N", 0.3333, 1.0, 0.4518], ["N", 0.1667, 0.1667, 0.4518], ["N", 0.3333, 0.5, 0.4518], ["N", 0.5, 0.8333, 0.4518], ["N", 0.5, 0.3333, 0.4518], ["N", 0.6667, 0.6667, 0.4518], ["N", 0.8333, 1.0, 0.4518], ["N", 0.6667, 0.1667, 0.4518], ["N", 0.8333, 0.5, 0.4518], ["N", 0.0, 0.8333, 0.4518], ["N", 1.0, 0.3333, 0.4518], ["Ga", 0.1667, 0.6667, 0.412], ["Ga", 0.3333, 1.0, 0.412], ["Ga", 0.1667, 0.1667, 0.412], ["Ga", 0.3333, 0.5, 0.412], ["Ga", 0.5, 0.8333, 0.412], ["Ga", 0.5, 0.3333, 0.412], ["Ga", 0.6667, 0.6667, 0.412], ["Ga", 0.8333, 1.0, 0.412], ["Ga", 0.6667, 0.1667, 0.412], ["Ga", 0.8333, 0.5, 0.412], ["Ga", 0.0, 0.8333, 0.412], ["Ga", 1.0, 0.3333, 0.412], ["N", 0.0, 0.5, 0.399], ["N", 0.1667, 0.8333, 0.399], ["N", 0.0, 0.0, 0.399], ["N", 0.1667, 0.3333, 0.399], ["N", 0.3333, 0.6667, 0.399], ["N", 0.3333, 0.1667, 0.399], ["N", 0.5, 0.5, 0.399], ["N", 0.6667, 0.8333, 0.399], ["N", 0.5, 0.0, 0.399], ["N", 0.6667, 0.3333, 0.399], ["N", 0.8333, 0.6667, 0.399], ["N", 0.8333, 0.1667, 0.399], ["Ga", 0.0, 0.5, 0.3592], ["Ga", 0.1667, 0.8333, 0.3592], ["Ga", 0.0, 0.0, 0.3592], ["Ga", 0.1667, 0.3333, 0.3592], ["Ga", 0.3333, 0.6667, 0.3592], ["Ga", 0.3333, 0.1667, 0.3592], ["Ga", 0.5, 0.5, 0.3592], ["Ga", 0.6667, 0.8333, 0.3592], ["Ga", 0.5, 0.0, 0.3592], ["Ga", 0.6667, 0.3333, 0.3592], ["Ga", 0.8333, 0.6667, 0.3592], ["Ga", 0.8333, 0.1667, 0.3592], ["N", 0.1667, 0.6667, 0.3462], ["N", 0.3333, 1.0, 0.3462], ["N", 0.1667, 0.1667, 0.3462], ["N", 0.3333, 0.5, 0.3462], ["N", 0.5, 0.8333, 0.3462], ["N", 0.5, 0.3333, 0.3462], ["N", 0.6667, 0.6667, 0.3462], ["N", 0.8333, 1.0, 0.3462], ["N", 0.6667, 0.1667, 0.3462], ["N", 0.8333, 0.5, 0.3462], ["N", 0.0, 0.8333, 0.3462], ["N", 1.0, 0.3333, 0.3462], ["H", 0.3333, 1.0, 0.3255], ["H", 0.1667, 0.1667, 0.3255], ["H", 0.3333, 0.5, 0.3255], ["H", 0.5, 0.8333, 0.3255], ["H", 0.6667, 0.6667, 0.3255], ["H", 0.6667, 0.1667, 0.3255], ["H", 0.8333, 0.5, 0.3255], ["H", 0.0, 0.8333, 0.3255], ["H", 1.0, 0.3333, 0.3255], ["Ga", 0.0032, 0.4989, 0.9996], ["Ga", 0.164, 0.8251, 0.9986], ["Ga", 0.9984, 0.9974, 0.0018], ["Ga", 0.1676, 0.3299, 0.9988], ["Ga", 0.3378, 0.6662, 0.0008], ["Ga", 0.3383, 0.168, 0.9996], ["Ga", 0.5014, 0.4958, 0.0013], ["Ga", 0.6633, 0.8311, 0.9993], ["Ga", 0.5001, 0.0, 0.0008], ["Ga", 0.6675, 0.3314, 0.0015], ["Ga", 0.8325, 0.6661, 0.9993], ["Ga", 0.8332, 0.1668, 0.9993], ["N", 0.1701, 0.6643, 0.0131], ["N", 0.3284, 0.9956, 0.0118], ["N", 0.1681, 0.164, 0.0124], ["N", 0.3332, 0.4959, 0.0126], ["N", 0.5007, 0.834, 0.0138], ["N", 0.5011, 0.3307, 0.015], ["N", 0.667, 0.6666, 0.0128], ["N", 0.8301, 0.9978, 0.0127], ["N", 0.6676, 0.1657, 0.0136], ["N", 0.8363, 0.5012, 0.0124], ["N", 0.0002, 0.8304, 0.0127], ["N", 0.0032, 0.3325, 0.0125], ["Ga", 0.1673, 0.6666, 0.0526], ["Ga", 0.3323, 0.9993, 0.0521], ["Ga", 0.1676, 0.167, 0.0525], ["Ga", 0.333, 0.4991, 0.0525], ["Ga", 0.5004, 0.8335, 0.053], ["Ga", 0.5, 0.3328, 0.0536], ["Ga", 0.667, 0.667, 0.0525], ["Ga", 0.8321, 0.9997, 0.0525], ["Ga", 0.667, 0.1665, 0.0529], ["Ga", 0.834, 0.5005, 0.0524], ["Ga", 0.0003, 0.8325, 0.0525], ["Ga", 0.0008, 0.3334, 0.0523], ["N", 0.0, 0.5, 0.0658], ["N", 0.1667, 0.8333, 0.0658], ["N", 0.0, 0.0, 0.0658], ["N", 0.1667, 0.3333, 0.0658], ["N", 0.3333, 0.6667, 0.0658], ["N", 0.3333, 0.1667, 0.0658], ["N", 0.5, 0.5, 0.0658], ["N", 0.6667, 0.8333, 0.0658], ["N", 0.5, 0.0, 0.0658], ["N", 0.6667, 0.3333, 0.0658], ["N", 0.8333, 0.6667, 0.0658], ["N", 0.8333, 0.1667, 0.0658], ["Ga", 0.0, 0.5, 0.1056], ["Ga", 0.1667, 0.8333, 0.1056], ["Ga", 0.0, 0.0, 0.1056], ["Ga", 0.1667, 0.3333, 0.1056], ["Ga", 0.3333, 0.6667, 0.1056], ["Ga", 0.3333, 0.1667, 0.1056], ["Ga", 0.5, 0.5, 0.1056], ["Ga", 0.6667, 0.8333, 0.1056], ["Ga", 0.5, 0.0, 0.1056], ["Ga", 0.6667, 0.3333, 0.1056], ["Ga", 0.8333, 0.6667, 0.1056], ["Ga", 0.8333, 0.1667, 0.1056], ["N", 0.1667, 0.6667, 0.1186], ["N", 0.3333, 1.0, 0.1186], ["N", 0.1667, 0.1667, 0.1186], ["N", 0.3333, 0.5, 0.1186], ["N", 0.5, 0.8333, 0.1186], ["N", 0.5, 0.3333, 0.1186], ["N", 0.6667, 0.6667, 0.1186], ["N", 0.8333, 1.0, 0.1186], ["N", 0.6667, 0.1667, 0.1186], ["N", 0.8333, 0.5, 0.1186], ["N", 0.0, 0.8333, 0.1186], ["N", 1.0, 0.3333, 0.1186], ["Ga", 0.1667, 0.6667, 0.1584], ["Ga", 0.3333, 1.0, 0.1584], ["Ga", 0.1667, 0.1667, 0.1584], ["Ga", 0.3333, 0.5, 0.1584], ["Ga", 0.5, 0.8333, 0.1584], ["Ga", 0.5, 0.3333, 0.1584], ["Ga", 0.6667, 0.6667, 0.1584], ["Ga", 0.8333, 1.0, 0.1584], ["Ga", 0.6667, 0.1667, 0.1584], ["Ga", 0.8333, 0.5, 0.1584], ["Ga", 0.0, 0.8333, 0.1584], ["Ga", 1.0, 0.3333, 0.1584], ["N", 0.0, 0.5, 0.1714], ["N", 0.1667, 0.8333, 0.1714], ["N", 0.0, 0.0, 0.1714], ["N", 0.1667, 0.3333, 0.1714], ["N", 0.3333, 0.6667, 0.1714], ["N", 0.3333, 0.1667, 0.1714], ["N", 0.5, 0.5, 0.1714], ["N", 0.6667, 0.8333, 0.1714], ["N", 0.5, 0.0, 0.1714], ["N", 0.6667, 0.3333, 0.1714], ["N", 0.8333, 0.6667, 0.1714], ["N", 0.8333, 0.1667, 0.1714], ["Ga", 0.0, 0.5, 0.2112], ["Ga", 0.1667, 0.8333, 0.2112], ["Ga", 0.0, 0.0, 0.2112], ["Ga", 0.1667, 0.3333, 0.2112], ["Ga", 0.3333, 0.6667, 0.2112], ["Ga", 0.3333, 0.1667, 0.2112], ["Ga", 0.5, 0.5, 0.2112], ["Ga", 0.6667, 0.8333, 0.2112], ["Ga", 0.5, 0.0, 0.2112], ["Ga", 0.6667, 0.3333, 0.2112], ["Ga", 0.8333, 0.6667, 0.2112], ["Ga", 0.8333, 0.1667, 0.2112], ["N", 0.1667, 0.6667, 0.2242], ["N", 0.3333, 1.0, 0.2242], ["N", 0.1667, 0.1667, 0.2242], ["N", 0.3333, 0.5, 0.2242], ["N", 0.5, 0.8333, 0.2242], ["N", 0.5, 0.3333, 0.2242], ["N", 0.6667, 0.6667, 0.2242], ["N", 0.8333, 1.0, 0.2242], ["N", 0.6667, 0.1667, 0.2242], ["N", 0.8333, 0.5, 0.2242], ["N", 0.0, 0.8333, 0.2242], ["N", 1.0, 0.3333, 0.2242], ["H", 0.3333, 1.0, 0.2449], ["H", 0.1667, 0.1667, 0.2449], ["H", 0.3333, 0.5, 0.2449], ["H", 0.5, 0.8333, 0.2449], ["H", 0.6667, 0.6667, 0.2449], ["H", 0.6667, 0.1667, 0.2449], ["H", 0.8333, 0.5, 0.2449], ["H", 0.0, 0.8333, 0.2449], ["H", 1.0, 0.3333, 0.2449], ["P", 0.3579, 0.4573, 0.8417], ["O", 0.5562, 0.9408, 0.7709], ["O", 0.0041, 0.1479, 0.7217], ["P", 0.0234, 0.9862, 0.7976], ["O", 0.3245, 0.7821, 0.6837], ["O", 0.4922, 0.8716, 0.7226], ["O", 0.6582, 0.0555, 0.8492], ["O", 0.3141, 0.0082, 0.7028], ["O", 0.7428, 0.639, 0.7585], ["O", 0.9301, 0.7597, 0.8657], ["O", 0.4856, 0.851, 0.9264], ["O", 0.7508, 0.3127, 0.8438], ["P", 0.4637, 0.9414, 0.7482], ["P", 0.087, 0.4799, 0.7705], ["P", 0.4159, 0.2451, 0.8557], ["P", 0.6288, 0.6992, 0.8383], ["O", 0.9684, 0.9855, 0.9649], ["O", 0.7218, 0.6961, 0.6962], ["O", 0.8927, 0.4104, 0.6553], ["Hf", 0.0616, 0.3042, 0.8092], ["P", 0.9991, 0.5266, 0.7144], ["O", 0.8418, 0.1905, 0.9633], ["O", 0.1925, 0.9629, 0.6485], ["O", 0.3665, 0.9973, 0.9216], ["O", 0.9088, 0.2161, 0.8364], ["O", 0.6183, 0.8178, 0.8247], ["O", 0.2325, 0.4531, 0.8279], ["O", 0.4956, 0.5624, 0.8256], ["O", 0.1682, 0.3606, 0.6056], ["O", 0.8618, 0.012, 0.9213], ["O", 0.8214, 0.6872, 0.9619], ["O", 0.1583, 0.9892, 0.7916], ["O", 0.0375, 0.4961, 0.6046], ["P", 0.487, 0.9964, 0.9332], ["O", 0.7314, 0.627, 0.9136], ["O", 0.3844, 0.2062, 0.9629], ["O", 0.3668, 0.4938, 0.8709], ["O", 0.0526, 0.2978, 0.919], ["O", 0.536, 0.0253, 0.6057], ["P", 0.6665, 0.1571, 0.6171], ["O", 0.5594, 0.2005, 0.6936], ["O", 0.8295, 0.9504, 0.6916], ["O", 0.971, 0.9344, 0.8272], ["O", 0.368, 0.669, 0.9639], ["O", 0.6496, 0.337, 0.9643], ["O", 0.046, 0.9839, 0.609], ["O", 0.1764, 0.8512, 0.6047], ["P", 0.646, 0.2879, 0.8187], ["O", 0.6806, 0.418, 0.8053], ["P", 0.1794, 0.9798, 0.6182], ["P", 0.7861, 0.1982, 0.8547], ["O", 0.6311, 0.1021, 0.9209], ["P", 0.6599, 0.6749, 0.6172], ["O", 0.4867, 0.4953, 0.6782], ["O", 0.5346, 0.3565, 0.923], ["O", 0.9782, 0.8382, 0.6835], ["O", 0.9026, 0.8512, 0.7303], ["O", 0.3075, 0.3639, 0.9163], ["P", 0.1669, 0.4922, 0.6147], ["O", 0.6391, 0.1653, 0.8025], ["O", 0.5163, 0.4698, 0.9648], ["O", 0.0203, 0.5141, 0.9625], ["O", 0.0593, 0.6818, 0.7126], ["P", 0.1722, 0.2853, 0.931], ["O", 0.6641, 0.6969, 0.6487], ["O", 0.0344, 0.4721, 0.7406], ["P", 0.4036, 0.7384, 0.7032], ["O", 0.6258, 0.6852, 0.8683], ["O", 0.1522, 0.4848, 0.6463], ["P", 0.5849, 0.6431, 0.6776], ["O", 0.182, 0.3086, 0.9617], ["Hf", 0.5155, 0.5054, 0.9009], ["P", 0.4399, 0.1464, 0.7147], ["O", 0.0809, 0.6645, 0.6565], ["O", 0.8007, 0.1615, 0.606], ["O", 0.3107, 0.872, 0.7556], ["O", 0.5093, 0.0914, 0.7385], ["O", 0.9578, 0.8525, 0.9232], ["O", 0.1844, 0.651, 0.9233], ["O", 0.7607, 0.6989, 0.8254], ["P", 0.0422, 0.515, 0.6612], ["O", 0.301, 0.6254, 0.6064], ["O", 0.3547, 0.8815, 0.8129], ["O", 0.8339, 0.2326, 0.8833], ["O", 0.0145, 0.7549, 0.7614], ["O", 0.3384, 0.3092, 0.8356], ["O", 0.3066, 0.1174, 0.6077], ["P", 0.8817, 0.7602, 0.7583], ["O", 0.5261, 0.3767, 0.8699], ["O", 0.6652, 0.29, 0.6069], ["O", 0.3316, 0.6087, 0.7184], ["O", 0.8459, 0.4316, 0.7086], ["Hf", 0.1726, 0.8429, 0.6823], ["O", 0.4945, 0.2064, 0.8331], ["P", 0.519, 0.3393, 0.9535], ["O", 0.6313, 0.8133, 0.9618], ["Hf", 0.1814, 0.8135, 0.7903], ["O", 0.9146, 0.1977, 0.6759], ["O", 0.9612, 0.3905, 0.7895], ["O", 0.505, 0.0041, 0.9643], ["Hf", 0.7546, 0.2484, 0.683], ["O", 0.9003, 0.8857, 0.7785], ["O", 0.6622, 0.1494, 0.6476], ["P", 0.4946, 0.7422, 0.945], ["P", 0.9217, 0.7714, 0.8367], ["O", 0.7917, 0.6711, 0.6081], ["O", 0.0787, 0.4914, 0.6913], ["O", 0.3078, 0.1209, 0.8689], ["P", 0.8648, 0.8375, 0.7001], ["O", 0.038, 0.1281, 0.7943], ["O", 0.661, 0.8052, 0.606], ["O", 0.5313, 0.7491, 0.6839], ["O", 0.756, 0.1156, 0.7121], ["Hf", 0.5539, 0.9595, 0.8131], ["P", 0.8548, 0.6904, 0.932], ["P", 0.9759, 0.9926, 0.9345], ["O", 0.9478, 0.625, 0.927], ["Hf", 0.8365, 0.1801, 0.9247], ["O", 0.1715, 0.4072, 0.773], ["P", 0.0878, 0.6464, 0.9439], ["P", 0.8912, 0.1161, 0.7026], ["O", 0.1219, 0.1167, 0.926], ["O", 0.4964, 0.6422, 0.9244], ["O", 0.1624, 0.629, 0.7799], ["O", 0.5288, 0.5401, 0.6078], ["O", 0.1289, 0.7777, 0.962], ["O", 0.0052, 0.7339, 0.817], ["O", 0.4014, 0.2429, 0.7262]]}, "structure_after_r2scan": {"lattice_angstrom": [[9.567, 5.524, 0.0], [-9.567, 5.524, 0.0], [0.0, 0.0, 49.189]], "sites_fractional": [["Ga", 0.0001, 0.4997, 0.5681], ["Ga", 0.168, 0.833, 0.5686], ["Ga", 0.0049, 0.998, 0.5726], ["Ga", 0.1666, 0.3332, 0.5691], ["Ga", 0.3329, 0.6658, 0.5696], ["Ga", 0.3331, 0.1633, 0.5713], ["Ga", 0.5019, 0.5034, 0.5708], ["Ga", 0.6674, 0.834, 0.5694], ["Ga", 0.5022, 0.0027, 0.5697], ["Ga", 0.6663, 0.3292, 0.5707], ["Ga", 0.8304, 0.6681, 0.571], ["Ga", 0.8318, 0.1671, 0.57], ["N", 0.1678, 0.6674, 0.5563], ["N", 0.336, 0.0008, 0.5565], ["N", 0.1674, 0.1666, 0.5581], ["N", 0.3356, 0.4999, 0.5571], ["N", 0.4994, 0.8331, 0.5579], ["N", 0.4994, 0.3335, 0.5592], ["N", 0.6663, 0.6668, 0.5562], ["N", 0.8385, 0.001, 0.559], ["N", 0.6676, 0.1668, 0.5555], ["N", 0.8318, 0.5009, 0.5587], ["N", 0.9977, 0.8307, 0.5574], ["N", 0.9987, 0.3311, 0.5565], ["Ga", 0.1673, 0.6673, 0.517], ["Ga", 0.3343, 0.0006, 0.5173], ["Ga", 0.1666, 0.1662, 0.518], ["Ga", 0.3342, 0.5001, 0.5175], ["Ga", 0.4998, 0.8335, 0.5177], ["Ga", 0.4996, 0.3332, 0.5184], ["Ga", 0.6667, 0.6664, 0.5172], ["Ga", 0.835, 0.0006, 0.5183], ["Ga", 0.6668, 0.1667, 0.5169], ["Ga", 0.8326, 0.5004, 0.518], ["Ga", 0.999, 0.8329, 0.5178], ["Ga", 0.9995, 0.3323, 0.5172], ["N", 0.0, 0.5, 0.5046], ["N", 0.1667, 0.8333, 0.5046], ["N", 0.0, 0.0, 0.5046], ["N", 0.1667, 0.3333, 0.5046], ["N", 0.3333, 0.6667, 0.5046], ["N", 0.3333, 0.1667, 0.5046], ["N", 0.5, 0.5, 0.5046], ["N", 0.6667, 0.8333, 0.5046], ["N", 0.5, 0.0, 0.5046], ["N", 0.6667, 0.3333, 0.5046], ["N", 0.8333, 0.6667, 0.5046], ["N", 0.8333, 0.1667, 0.5046], ["Ga", 0.0, 0.5, 0.4648], ["Ga", 0.1667, 0.8333, 0.4648], ["Ga", 0.0, 0.0, 0.4648], ["Ga", 0.1667, 0.3333, 0.4648], ["Ga", 0.3333, 0.6667, 0.4648], ["Ga", 0.3333, 0.1667, 0.4648], ["Ga", 0.5, 0.5, 0.4648], ["Ga", 0.6667, 0.8333, 0.4648], ["Ga", 0.5, 0.0, 0.4648], ["Ga", 0.6667, 0.3333, 0.4648], ["Ga", 0.8333, 0.6667, 0.4648], ["Ga", 0.8333, 0.1667, 0.4648], ["N", 0.1667, 0.6667, 0.4518], ["N", 0.3333, 1.0, 0.4518], ["N", 0.1667, 0.1667, 0.4518], ["N", 0.3333, 0.5, 0.4518], ["N", 0.5, 0.8333, 0.4518], ["N", 0.5, 0.3333, 0.4518], ["N", 0.6667, 0.6667, 0.4518], ["N", 0.8333, 1.0, 0.4518], ["N", 0.6667, 0.1667, 0.4518], ["N", 0.8333, 0.5, 0.4518], ["N", 0.0, 0.8333, 0.4518], ["N", 1.0, 0.3333, 0.4518], ["Ga", 0.1667, 0.6667, 0.412], ["Ga", 0.3333, 1.0, 0.412], ["Ga", 0.1667, 0.1667, 0.412], ["Ga", 0.3333, 0.5, 0.412], ["Ga", 0.5, 0.8333, 0.412], ["Ga", 0.5, 0.3333, 0.412], ["Ga", 0.6667, 0.6667, 0.412], ["Ga", 0.8333, 1.0, 0.412], ["Ga", 0.6667, 0.1667, 0.412], ["Ga", 0.8333, 0.5, 0.412], ["Ga", 0.0, 0.8333, 0.412], ["Ga", 1.0, 0.3333, 0.412], ["N", 0.0, 0.5, 0.399], ["N", 0.1667, 0.8333, 0.399], ["N", 0.0, 0.0, 0.399], ["N", 0.1667, 0.3333, 0.399], ["N", 0.3333, 0.6667, 0.399], ["N", 0.3333, 0.1667, 0.399], ["N", 0.5, 0.5, 0.399], ["N", 0.6667, 0.8333, 0.399], ["N", 0.5, 0.0, 0.399], ["N", 0.6667, 0.3333, 0.399], ["N", 0.8333, 0.6667, 0.399], ["N", 0.8333, 0.1667, 0.399], ["Ga", 0.0, 0.5, 0.3592], ["Ga", 0.1667, 0.8333, 0.3592], ["Ga", 0.0, 0.0, 0.3592], ["Ga", 0.1667, 0.3333, 0.3592], ["Ga", 0.3333, 0.6667, 0.3592], ["Ga", 0.3333, 0.1667, 0.3592], ["Ga", 0.5, 0.5, 0.3592], ["Ga", 0.6667, 0.8333, 0.3592], ["Ga", 0.5, 0.0, 0.3592], ["Ga", 0.6667, 0.3333, 0.3592], ["Ga", 0.8333, 0.6667, 0.3592], ["Ga", 0.8333, 0.1667, 0.3592], ["N", 0.1667, 0.6667, 0.3462], ["N", 0.3333, 1.0, 0.3462], ["N", 0.1667, 0.1667, 0.3462], ["N", 0.3333, 0.5, 0.3462], ["N", 0.5, 0.8333, 0.3462], ["N", 0.5, 0.3333, 0.3462], ["N", 0.6667, 0.6667, 0.3462], ["N", 0.8333, 1.0, 0.3462], ["N", 0.6667, 0.1667, 0.3462], ["N", 0.8333, 0.5, 0.3462], ["N", 0.0, 0.8333, 0.3462], ["N", 1.0, 0.3333, 0.3462], ["H", 0.3333, 1.0, 0.3255], ["H", 0.1667, 0.1667, 0.3255], ["H", 0.3333, 0.5, 0.3255], ["H", 0.5, 0.8333, 0.3255], ["H", 0.6667, 0.6667, 0.3255], ["H", 0.6667, 0.1667, 0.3255], ["H", 0.8333, 0.5, 0.3255], ["H", 0.0, 0.8333, 0.3255], ["H", 1.0, 0.3333, 0.3255], ["Ga", 0.0024, 0.5013, 0.9995], ["Ga", 0.1644, 0.828, 0.9989], ["Ga", 0.9971, 0.9994, 0.0015], ["Ga", 0.1671, 0.332, 0.9989], ["Ga", 0.3374, 0.6678, 0.0013], ["Ga", 0.3376, 0.1696, 0.9999], ["Ga", 0.5008, 0.4976, 0.0018], ["Ga", 0.6626, 0.8333, 0.9993], ["Ga", 0.4995, 0.0015, 0.0011], ["Ga", 0.6666, 0.3332, 0.0015], ["Ga", 0.8319, 0.6681, 0.9994], ["Ga", 0.8328, 0.1693, 0.9992], ["N", 0.1697, 0.6662, 0.0132], ["N", 0.3283, 0.9978, 0.0122], ["N", 0.1672, 0.1657, 0.0123], ["N", 0.3326, 0.4973, 0.0129], ["N", 0.5005, 0.8357, 0.014], ["N", 0.5007, 0.3323, 0.0153], ["N", 0.6669, 0.6689, 0.0129], ["N", 0.8293, 1.0, 0.0128], ["N", 0.667, 0.1676, 0.0136], ["N", 0.8354, 0.503, 0.0124], ["N", 0.9998, 0.8328, 0.0126], ["N", 0.003, 0.3352, 0.0124], ["Ga", 0.1671, 0.6667, 0.0526], ["Ga", 0.3321, 0.9996, 0.0522], ["Ga", 0.1674, 0.1671, 0.0523], ["Ga", 0.3327, 0.4991, 0.0526], ["Ga", 0.5005, 0.8338, 0.053], ["Ga", 0.5, 0.3329, 0.0537], ["Ga", 0.6671, 0.6675, 0.0525], ["Ga", 0.8318, 0.0, 0.0524], ["Ga", 0.667, 0.1668, 0.0528], ["Ga", 0.8338, 0.5007, 0.0523], ["Ga", 0.0002, 0.833, 0.0524], ["Ga", 0.0007, 0.3337, 0.0521], ["N", 0.0, 0.5, 0.0658], ["N", 0.1667, 0.8333, 0.0658], ["N", 0.0, 0.0, 0.0658], ["N", 0.1667, 0.3333, 0.0658], ["N", 0.3333, 0.6667, 0.0658], ["N", 0.3333, 0.1667, 0.0658], ["N", 0.5, 0.5, 0.0658], ["N", 0.6667, 0.8333, 0.0658], ["N", 0.5, 0.0, 0.0658], ["N", 0.6667, 0.3333, 0.0658], ["N", 0.8333, 0.6667, 0.0658], ["N", 0.8333, 0.1667, 0.0658], ["Ga", 0.0, 0.5, 0.1056], ["Ga", 0.1667, 0.8333, 0.1056], ["Ga", 0.0, 0.0, 0.1056], ["Ga", 0.1667, 0.3333, 0.1056], ["Ga", 0.3333, 0.6667, 0.1056], ["Ga", 0.3333, 0.1667, 0.1056], ["Ga", 0.5, 0.5, 0.1056], ["Ga", 0.6667, 0.8333, 0.1056], ["Ga", 0.5, 0.0, 0.1056], ["Ga", 0.6667, 0.3333, 0.1056], ["Ga", 0.8333, 0.6667, 0.1056], ["Ga", 0.8333, 0.1667, 0.1056], ["N", 0.1667, 0.6667, 0.1186], ["N", 0.3333, 1.0, 0.1186], ["N", 0.1667, 0.1667, 0.1186], ["N", 0.3333, 0.5, 0.1186], ["N", 0.5, 0.8333, 0.1186], ["N", 0.5, 0.3333, 0.1186], ["N", 0.6667, 0.6667, 0.1186], ["N", 0.8333, 1.0, 0.1186], ["N", 0.6667, 0.1667, 0.1186], ["N", 0.8333, 0.5, 0.1186], ["N", 0.0, 0.8333, 0.1186], ["N", 1.0, 0.3333, 0.1186], ["Ga", 0.1667, 0.6667, 0.1584], ["Ga", 0.3333, 1.0, 0.1584], ["Ga", 0.1667, 0.1667, 0.1584], ["Ga", 0.3333, 0.5, 0.1584], ["Ga", 0.5, 0.8333, 0.1584], ["Ga", 0.5, 0.3333, 0.1584], ["Ga", 0.6667, 0.6667, 0.1584], ["Ga", 0.8333, 1.0, 0.1584], ["Ga", 0.6667, 0.1667, 0.1584], ["Ga", 0.8333, 0.5, 0.1584], ["Ga", 0.0, 0.8333, 0.1584], ["Ga", 1.0, 0.3333, 0.1584], ["N", 0.0, 0.5, 0.1714], ["N", 0.1667, 0.8333, 0.1714], ["N", 0.0, 0.0, 0.1714], ["N", 0.1667, 0.3333, 0.1714], ["N", 0.3333, 0.6667, 0.1714], ["N", 0.3333, 0.1667, 0.1714], ["N", 0.5, 0.5, 0.1714], ["N", 0.6667, 0.8333, 0.1714], ["N", 0.5, 0.0, 0.1714], ["N", 0.6667, 0.3333, 0.1714], ["N", 0.8333, 0.6667, 0.1714], ["N", 0.8333, 0.1667, 0.1714], ["Ga", 0.0, 0.5, 0.2112], ["Ga", 0.1667, 0.8333, 0.2112], ["Ga", 0.0, 0.0, 0.2112], ["Ga", 0.1667, 0.3333, 0.2112], ["Ga", 0.3333, 0.6667, 0.2112], ["Ga", 0.3333, 0.1667, 0.2112], ["Ga", 0.5, 0.5, 0.2112], ["Ga", 0.6667, 0.8333, 0.2112], ["Ga", 0.5, 0.0, 0.2112], ["Ga", 0.6667, 0.3333, 0.2112], ["Ga", 0.8333, 0.6667, 0.2112], ["Ga", 0.8333, 0.1667, 0.2112], ["N", 0.1667, 0.6667, 0.2242], ["N", 0.3333, 1.0, 0.2242], ["N", 0.1667, 0.1667, 0.2242], ["N", 0.3333, 0.5, 0.2242], ["N", 0.5, 0.8333, 0.2242], ["N", 0.5, 0.3333, 0.2242], ["N", 0.6667, 0.6667, 0.2242], ["N", 0.8333, 1.0, 0.2242], ["N", 0.6667, 0.1667, 0.2242], ["N", 0.8333, 0.5, 0.2242], ["N", 0.0, 0.8333, 0.2242], ["N", 1.0, 0.3333, 0.2242], ["H", 0.3333, 1.0, 0.2449], ["H", 0.1667, 0.1667, 0.2449], ["H", 0.3333, 0.5, 0.2449], ["H", 0.5, 0.8333, 0.2449], ["H", 0.6667, 0.6667, 0.2449], ["H", 0.6667, 0.1667, 0.2449], ["H", 0.8333, 0.5, 0.2449], ["H", 0.0, 0.8333, 0.2449], ["H", 1.0, 0.3333, 0.2449], ["P", 0.3517, 0.4647, 0.842], ["O", 0.5562, 0.9389, 0.7717], ["O", 0.9755, 0.1628, 0.7299], ["P", 0.0292, 0.9897, 0.8033], ["O", 0.324, 0.7898, 0.6842], ["O", 0.4899, 0.8688, 0.7236], ["O", 0.6627, 0.0634, 0.8487], ["O", 0.3097, 0.0122, 0.7046], ["O", 0.7554, 0.6572, 0.762], ["O", 0.9195, 0.7311, 0.8667], ["O", 0.4773, 0.8503, 0.9268], ["O", 0.7282, 0.3146, 0.8431], ["P", 0.4613, 0.9377, 0.7493], ["P", 0.0727, 0.4765, 0.7705], ["P", 0.3909, 0.24, 0.8565], ["P", 0.627, 0.6977, 0.8387], ["O", 0.9593, 0.9917, 0.9649], ["O", 0.73, 0.7186, 0.6975], ["O", 0.888, 0.419, 0.6554], ["Hf", 0.0589, 0.3133, 0.8102], ["P", 0.9954, 0.5368, 0.7145], ["O", 0.8387, 0.1969, 0.9632], ["O", 0.1916, 0.9699, 0.6489], ["O", 0.3604, 0.9993, 0.9217], ["O", 0.9105, 0.2453, 0.838], ["O", 0.6198, 0.82, 0.8261], ["O", 0.2287, 0.4661, 0.8282], ["O", 0.4916, 0.5643, 0.826], ["O", 0.1653, 0.3653, 0.6065], ["O", 0.8544, 0.0222, 0.9215], ["O", 0.8228, 0.6932, 0.9621], ["O", 0.1643, 0.9932, 0.7975], ["O", 0.0337, 0.5, 0.6048], ["P", 0.4788, 0.9955, 0.9335], ["O", 0.7266, 0.6284, 0.9143], ["O", 0.3809, 0.2102, 0.9633], ["O", 0.3614, 0.502, 0.8712], ["O", 0.0476, 0.3054, 0.9191], ["O", 0.5362, 0.0282, 0.6065], ["P", 0.6657, 0.1613, 0.6178], ["O", 0.5528, 0.2096, 0.6961], ["O", 0.8377, 0.9744, 0.6942], ["O", 0.969, 0.9244, 0.8318], ["O", 0.366, 0.6686, 0.9645], ["O", 0.6457, 0.3389, 0.9645], ["O", 0.0462, 0.9877, 0.6093], ["O", 0.1772, 0.8552, 0.6054], ["P", 0.6138, 0.2784, 0.8191], ["O", 0.6351, 0.4044, 0.8059], ["P", 0.1797, 0.9842, 0.6186], ["P", 0.7782, 0.2128, 0.8546], ["O", 0.6249, 0.1015, 0.9223], ["P", 0.662, 0.6791, 0.6179], ["O", 0.5036, 0.5053, 0.6814], ["O", 0.53, 0.3597, 0.9233], ["O", 0.9871, 0.8632, 0.6868], ["O", 0.9006, 0.8723, 0.7333], ["O", 0.303, 0.3687, 0.9167], ["P", 0.1632, 0.4971, 0.6151], ["O", 0.6121, 0.1583, 0.803], ["O", 0.5144, 0.4731, 0.9653], ["O", 0.0114, 0.5207, 0.9624], ["O", 0.0563, 0.6923, 0.7134], ["P", 0.1666, 0.291, 0.931], ["O", 0.6677, 0.7008, 0.6494], ["O", 0.0307, 0.4796, 0.7401], ["P", 0.401, 0.7412, 0.7031], ["O", 0.624, 0.6826, 0.8688], ["O", 0.1479, 0.4932, 0.6467], ["P", 0.5927, 0.6543, 0.679], ["O", 0.176, 0.3138, 0.9617], ["Hf", 0.5109, 0.5076, 0.9007], ["P", 0.4343, 0.1482, 0.7176], ["O", 0.0759, 0.6741, 0.6567], ["O", 0.8005, 0.1664, 0.6069], ["O", 0.309, 0.8641, 0.7571], ["O", 0.503, 0.0876, 0.7401], ["O", 0.9485, 0.8601, 0.9231], ["O", 0.1833, 0.6536, 0.9241], ["O", 0.7569, 0.6944, 0.8259], ["P", 0.037, 0.5244, 0.6614], ["O", 0.2981, 0.6299, 0.6069], ["O", 0.352, 0.8723, 0.8143], ["O", 0.8183, 0.2476, 0.8837], ["O", 0.0273, 0.7826, 0.7618], ["O", 0.3252, 0.3139, 0.8359], ["O", 0.3071, 0.1216, 0.608], ["P", 0.8911, 0.7821, 0.7607], ["O", 0.5058, 0.3675, 0.8709], ["O", 0.6629, 0.293, 0.6074], ["O", 0.3267, 0.6085, 0.7172], ["O", 0.8417, 0.4432, 0.7089], ["Hf", 0.172, 0.8516, 0.6832], ["O", 0.4679, 0.192, 0.8353], ["P", 0.5154, 0.3425, 0.9537], ["O", 0.6275, 0.8179, 0.962], ["Hf", 0.1799, 0.8137, 0.7919], ["O", 0.9178, 0.2234, 0.6817], ["O", 0.9439, 0.3792, 0.7879], ["O", 0.4913, 0.0004, 0.9648], ["Hf", 0.7457, 0.2591, 0.6842], ["O", 0.9105, 0.9027, 0.7822], ["O", 0.661, 0.1558, 0.6484], ["P", 0.4907, 0.7436, 0.9452], ["P", 0.9154, 0.7574, 0.838], ["O", 0.793, 0.6744, 0.6086], ["O", 0.0759, 0.5044, 0.6913], ["O", 0.2746, 0.1214, 0.8695], ["P", 0.8708, 0.8603, 0.7028], ["O", 0.0443, 0.1327, 0.8032], ["O", 0.663, 0.8093, 0.6066], ["O", 0.5307, 0.7542, 0.6836], ["O", 0.7341, 0.1184, 0.7128], ["Hf", 0.5507, 0.9574, 0.8138], ["P", 0.8522, 0.6973, 0.9319], ["P", 0.967, 0.0002, 0.9344], ["O", 0.9512, 0.639, 0.9264], ["Hf", 0.831, 0.192, 0.9246], ["O", 0.1635, 0.4108, 0.7735], ["P", 0.0856, 0.6532, 0.9438], ["P", 0.8792, 0.1316, 0.7073], ["O", 0.1146, 0.1225, 0.9262], ["O", 0.4944, 0.6442, 0.9248], ["O", 0.1399, 0.6221, 0.7817], ["O", 0.5304, 0.5444, 0.6086], ["O", 0.1294, 0.7838, 0.9623], ["O", 0.9996, 0.7266, 0.8174], ["O", 0.3941, 0.2399, 0.7307]]}, "definitions": "The barrier for holes is the channel's valence edge less the insulator's, and that for electrons is the insulator's conduction edge less the channel's. By our own rule, the glass's valence edge passes over one filled level for every 20 anions, which in oxides usually puts it 0.2 to 0.7 eV under the highest, and with nitrogen can put it further. Its conduction edge passes over up to as many empty levels that are spread over fewer than ten atoms.", "run_times": ["r²SCAN and HSE06 on the channel's crystal (4 atoms): 11 s on 16 vCPUs (Intel Xeon).", "melt, quench and vibrations of the glass with PET-MAD, 6 runs (102 atoms): 901 to 1,815 s each on 4 vCPUs (AMD EPYC, Intel Xeon).", "r²SCAN relaxation of the glass in the DFT code, 6 runs (102 atoms): 179 to 1,545 s each on 16 vCPUs (AMD EPYC, Intel Xeon).", "levels of the glass in the DFT code, once with HSE06 and twice with dielectric-dependent PBE0, 6 runs (102 atoms): 426 to 597 s each on 16 vCPUs (Intel Xeon).", "melt and quench of the insulator on the channel with PET-MAD, 10 runs (296 atoms): 1,291 to 1,696 s each on 16 vCPUs (AMD EPYC, Intel Xeon).", "r²SCAN relaxation of the stack in the DFT code, 10 runs (386 atoms): 593 to 1,835 s each on 16 vCPUs (AMD EPYC, Intel Xeon)."]}